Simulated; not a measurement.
{"formula": "FeB4", "space_group": "Immm", "property": "electron–phonon coupling and superconductivity", "method": {"name": "An attempt at harmonic phonons and their coupling to the electrons by linear response in r²SCAN, without spin–orbit coupling", "program": "dft", "known_error": "In our tests, several metals that have been made had an imaginary phonon in PBEsol, and of the 48 that didn't, three had one in r²SCAN."}, "notes": ["The remaining notes are on the crystal's structure and ground state.", "r²SCAN puts the magnetic metals Cr, Fe and Co too low in energy beside many of their compounds, so one that has been made can seem unstable, most of all where that element is among its competing phases."], "caution": "The crystal's structure or ground state is in some doubt; see the notes after the results.", "structure": {"cell": {"a": 3.038, "b": 4.515, "c": 5.257}, "sites": [["Fe", "2a", 0, 0, 0], ["B", "8l", 0, 0.2115, 0.3406]], "relaxed_in": "r²SCAN", "starting_structure": "a calculated one from the Alexandria database"}, "values": {"electron_phonon_coupling_lambda": null, "superconducting_temperature_K": null}, "ground_state": {"method": "r²SCAN", "program": "dft", "energy_above_hull_meV_per_atom": 40, "magnetic_order": "none"}, "notes_on_the_results": {"notes": ["No value is given. In r²SCAN it has an imaginary harmonic phonon, of 23.4i meV at q = (0.2, 0, 1) in the reciprocal axes of the cell that is given. The crystal may distort, or be held by its atoms' own motion, or the functional may be wrong. In that phonon, B has 100% of the atoms' mean square displacement. That displacement is 58% along b and 42% along c. Of the mean square motion between B and its nearest neighbours (B), 6% is along the bonds and the rest across them.", "The remaining notes are on the crystal's structure and ground state.", "Another structure of this formula, a measured one (COD 1512396) in space group Pnnm, lies 26 meV per atom below the crystal."]}, "run_times": {"this_property": ["r²SCAN single point, 2 runs (5 atoms): 5 s (288 k-points) and 12 s (2,592 k-points) on 4 vCPUs (Intel Xeon).", "r²SCAN relaxation (5 atoms, 1,008 k-points, 4 steps): 11 s on 4 vCPUs (Intel Xeon).", "r²SCAN DFPT electron–phonon coupling with its ground state, Boltzmann resistivity and Eliashberg equations, stopped early after an imaginary phonon (5 atoms, 1,215 k-points, 45-point q-mesh): 2.4 min on 60 vCPUs (Intel Xeon).", "Together these used 2.4 vCPU-hours."]}}